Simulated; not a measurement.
{"formula": "Y4Al2O9", "space_group": "P2_1/c", "property": "band gap", "method": {"name": "HSE06, without phonons or spin–orbit coupling, but for the values that name the coupling", "program": "dft"}, "notes": ["HSE06's band edges were sought on its k-mesh, at points where the ground state's bands lie at or near their edges, and where its own levels pointed to a narrower gap. So a place that symmetry doesn't fix is usually taken from those bands, and is only rough.", "Coordinates of k are in the reciprocal axes of the conventional cell."], "structure": {"cell": {"a": 7.347, "b": 10.415, "c": 11.135, "beta": 108.35}, "sites": [["Y", "4e", 0.0852, 0.117, 0.4117], ["Y", "4e", 0.2321, 0.6118, 0.7131], ["Y", "4e", 0.2764, 0.0941, 0.8051], ["Y", "4e", 0.4092, 0.6326, 0.0587], ["Al", "4e", 0.0883, 0.6801, 0.3842], ["Al", "4e", 0.4551, 0.1748, 0.1243], ["O", "4e", 0.0258, 0.5244, 0.3293], ["O", "4e", 0.0332, 0.2286, 0.7477], ["O", "4e", 0.1134, 0.7366, 0.5366], ["O", "4e", 0.1891, 0.0033, 0.6064], ["O", "4e", 0.3185, 0.7228, 0.3824], ["O", "4e", 0.3218, 0.2366, 0.9779], ["O", "4e", 0.3334, 0.0002, 0.3911], ["O", "4e", 0.4329, 0.0104, 0.1414], ["O", "4e", 0.4759, 0.2418, 0.7659]], "relaxed_in": "r²SCAN", "starting_structure": "a calculated one from the Materials Project"}, "values": {"band_gap_eV": 6.13, "gap_type": "indirect", "valence_top_at": "near k = (0.37, 0.03, −0.54)", "conduction_bottom_at": "Γ", "least_direct_gap_eV": 6.22, "least_direct_gap_at": "Γ", "band_gap_with_spin_orbit_eV": 6.13}, "ground_state": {"method": "r²SCAN", "program": "dft", "energy_above_hull_meV_per_atom": 22, "band_gap_eV": 5.15, "magnetic_order": "none"}, "notes_on_the_results": {"notes": ["Spin–orbit coupling doesn't change the gap in r²SCAN on this structure, and so is taken not to change HSE06's."], "on_the_method": {"known_error": "In our tests on 19 crystals other than halides to which it gave over 6 eV, HSE06 missed the measured gap, mostly an edge of absorption, by 0.65 eV on average, and was usually too narrow."}}, "run_times": {"this_property": ["HSE06 single point with band energies (60 atoms, 6 k-points, bands at 1 k-point): 36 s on 32 vCPUs (AMD EPYC).", "r²SCAN+SOC single point with band energies (60 atoms, 12 k-points, with a search for the band edges over many further k-points): 58 s on 16 vCPUs (AMD EPYC).", "Together these used 35 vCPU-minutes.", "Of these, the runs added for a study of the band edges with spin–orbit coupling (methods run: r²SCAN+SOC) used 15 vCPU-minutes.", "A calculation may also rest on runs that weren't added for it."]}}